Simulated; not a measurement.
{"formula": "C7H2BrF4NO", "space_group": "P-1", "property": "electric field gradients and quadrupole couplings", "method": {"name": "r²SCAN+rVV10", "program": "dft", "known_error": "In our tests on 74 crystals, 83 quadrupole couplings of various elements lay typically 10% from the measured ones, and within 25% four times in five, though small ones can be far off."}, "notes": ["The gradients are for atoms at rest. Vzz is the tensor's principal value of largest size. A coupling is the size of eQVzz/h, for the isotope's tabulated quadrupole moment Q (Stone, IAEA, INDC(NDS)-0833, 2021). A site's number counts its element's sites in the structure's order.", "Our tests had no ²H, and no ¹⁴N in a molecule. Where water or a CH₃, NH₃ or NH₄ group turns, a measured coupling is an average, and can be far smaller.", "The remaining notes are on the crystal's structure and ground state.", "In a crystal of molecules, the gap in r²SCAN+rVV10 was typically 35 to 45% narrower than by G₀W₀ in our tests."], "structure": {"cell": {"a": 4.198, "b": 5.9, "c": 15.21, "alpha": 81.23, "beta": 83.19, "gamma": 86.78}, "sites": [["C", "2i", 0.0266, 0.4114, 0.319], ["C", "2i", 0.0289, 0.7289, 0.1962], ["C", "2i", 0.1123, 0.2956, 0.4045], ["C", "2i", 0.1165, 0.6315, 0.2789], ["C", "2i", 0.1525, 0.3895, 0.8512], ["C", "2i", 0.1614, 0.7021, 0.7293], ["C", "2i", 0.248, 0.6071, 0.8124], ["H", "2i", 0.0148, 0.1276, 0.4292], ["H", "2i", 0.4895, 0.3458, 0.5542], ["O", "2i", 0.3502, 0.2495, 0.5285], ["N", "2i", 0.2978, 0.3858, 0.4495], ["Br", "2i", 0.2696, 0.2579, 0.9626], ["F", "2i", 0.1225, 0.9394, 0.1626], ["F", "2i", 0.2643, 0.9102, 0.6947], ["F", "2i", 0.2946, 0.7559, 0.3192], ["F", "2i", 0.4282, 0.7264, 0.8537]], "relaxed_in": "r²SCAN+rVV10", "starting_structure": "a measured one from the Crystallography Open Database"}, "values": {"sites": {"C1": {"Vzz_1e21_V_per_m2": 1.17, "asymmetry": 0.16}, "C2": {"Vzz_1e21_V_per_m2": 3.98, "asymmetry": 0.52}, "C3": {"Vzz_1e21_V_per_m2": 1.94, "asymmetry": 0.56}, "C4": {"Vzz_1e21_V_per_m2": 4.09, "asymmetry": 0.56}, "C5": {"Vzz_1e21_V_per_m2": 2.31, "asymmetry": 0.79}, "C6": {"Vzz_1e21_V_per_m2": 4.02, "asymmetry": 0.63}, "C7": {"Vzz_1e21_V_per_m2": 3.97, "asymmetry": 0.52}, "H1": {"Vzz_1e21_V_per_m2": 2.68, "asymmetry": 0.09, "isotope": "2H", "quadrupole_coupling_size_MHz": 0.185, "highest_NQR_line_MHz": 0.143}, "H2": {"Vzz_1e21_V_per_m2": 3.05, "asymmetry": 0.21, "isotope": "2H", "quadrupole_coupling_size_MHz": 0.211, "highest_NQR_line_MHz": 0.169}, "O": {"Vzz_1e21_V_per_m2": 20.0, "asymmetry": 0.61, "isotope": "17O", "quadrupole_coupling_size_MHz": 12.4, "highest_NQR_line_MHz": 3.5}, "N": {"Vzz_1e21_V_per_m2": -11.0, "asymmetry": 0.54, "isotope": "14N", "quadrupole_coupling_size_MHz": 5.42, "highest_NQR_line_MHz": 4.8}, "Br": {"Vzz_1e21_V_per_m2": 85.4, "asymmetry": 0.15, "Vzz_axis": "towards a neighbouring C", "isotope": "79Br", "quadrupole_coupling_size_MHz": 637, "highest_NQR_line_MHz": 320}, "F1": {"Vzz_1e21_V_per_m2": 28.8, "asymmetry": 0.14}, "F2": {"Vzz_1e21_V_per_m2": 28.5, "asymmetry": 0.16}, "F3": {"Vzz_1e21_V_per_m2": 28.4, "asymmetry": 0.18}, "F4": {"Vzz_1e21_V_per_m2": 28.8, "asymmetry": 0.15}}}, "ground_state": {"method": "r²SCAN+rVV10", "program": "dft", "energy_above_hull_meV_per_atom": 397, "magnetic_order": "none"}, "notes_on_the_results": {"notes": ["By Löwdin's projections, Br's p orbital along the axis of Vzz holds 1.13 electrons, and the two across it 1.93 each on average. These counts move charge from anions to cations, so they compare only between sites with like neighbours, and to about 0.03 electron. In our tests such counts followed large changes of a gradient, but not always those of about 10%."]}, "run_times": {"this_property": ["r²SCAN+rVV10 single point with electric field gradients (32 atoms, 120 k-points): 19 s on 16 vCPUs (AMD EPYC).", "r²SCAN+rVV10 single point (32 atoms, 120 k-points): 26 s on 16 vCPUs (AMD EPYC).", "Together these used 12 vCPU-minutes."]}}